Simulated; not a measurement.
{"formula": "CsH", "space_group": "Fm-3m", "property": "relaxed structure and ground state", "method": {"name": "r²SCANh", "program": "dft", "in_general": "The crystal is relaxed with density functional theory in a plane-wave PAW code, using r²SCANh, a hybrid of r²SCAN with a tenth of exact exchange, with spin. DFT starts from a learned potential's guess (PET-MAD or PET-OMat) where that lies near the starting structure, and from the starting structure too where the guess goes far. A few collinear magnetic orders are tried wherever a moment survives, and the relaxation keeps the starting symmetry unless such an order lowers it. All this is at 0 K, for perfectly ordered crystals, without zero-point energy, spin–orbit coupling, a Hubbard U or long-range dispersion forces. Here r²SCAN relaxes each crystal first and searches its magnetic orders. r²SCANh then relaxes it again on a coarser k-mesh, and its energy is corrected to the usual mesh by the change that r²SCAN shows between the two. That leaves an error of about 2 meV per atom in an insulator, and up to 20 in a metal. Where both functionals give a crystal no moments and a gap of over 0.15 eV, and r²SCAN shows that the coarser mesh displaces its structure, that is corrected in the same way."}, "values": {"volume_Å3_per_atom": 32.4, "density_g_per_cm3": 3.43, "formation_energy_eV_per_atom": -0.263, "band_gap_eV": 3.26, "least_direct_gap_eV": 3.26, "magnetic_order": "none"}, "structure": {"cell": {"a": 6.376}, "sites": [["Cs", "4a", 0, 0, 0], ["H", "4b", 0.5, 0.5, 0.5]], "relaxed_in": "r²SCANh", "starting_structure": "a measured one from the Crystallography Open Database", "before_relaxation": {"space_group": "Fm-3m", "cell": {"a": 6.376}, "sites": [["Cs", "4a", 0, 0, 0], ["H", "4b", 0.5, 0.5, 0.5]]}}, "measured": ["Measured at an unlisted temperature: a = 6.376 Å (Wyckoff, Crystal Structures, volume 1, 1963; COD 9008622). The relaxed volume is the same."], "notes_on_the_results": {"notes": ["Relaxed CsH: space group Fm-3m, 2 atoms in the primitive cell, 32.40 Å³ per atom, 3.43 g/cm³", "Neighbours: Cs has 6 H at 3.19 Å [CsH₆ octahedron]. H has 6 Cs at 3.19 Å.", "Formation energy: −0.263 eV per atom, from bcc Cs (space group Im-3m) and H₂ molecules.", "Magnetism: no moments.", "r²SCAN had relaxed the crystal to 32.40 Å³ per atom.", "Band gap (r²SCANh): 3.26 eV, direct, at L. On this structure r²SCAN's gap is 2.68 eV, and direct."]}, "run_times": {"this_calculation": ["r²SCAN single point, 3 runs (2 atoms): from 2 s (4×4×4 k-mesh) to 3 s (8×8×8 k-mesh) on 4 vCPUs (Intel Xeon), summing to 8 s.", "r²SCAN relaxation (2 atoms, 5×5×5 k-mesh, 2 steps): 2 s on 4 vCPUs (Intel Xeon).", "r²SCANh relaxation (2 atoms, 4×4×4 k-mesh, 2 steps): 5 s on 16 vCPUs (Intel Xeon).", "r²SCAN single point with band energies, 3 runs (2 atoms, 5×5×5 k-mesh): from 2 s (bands at 7 k-points) to 4 s (bands at 47 k-points) on 4 vCPUs (Intel Xeon), summing to 9 s.", "r²SCANh single point with band energies (2 atoms, 5×5×5 k-mesh, bands at 1 k-point): 4 s on 16 vCPUs (AMD EPYC).", "Together these used 3.7 vCPU-minutes."]}}